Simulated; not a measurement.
{"formula": "AgPO3", "space_group": "P2_1/c", "property": "effective masses", "method": {"name": "r²SCAN without spin–orbit coupling or phonons, as the bare bands' conductivity masses, averaged over each edge's carriers at 300 K", "program": "The DFT code and BoltzTraP2 26.3.1", "known_error": "We have no test on bands as narrow as its holes', whose masses depend strongly on the functional, and whose real carriers often hop as small polarons, while in our tests the electrons' masses of 12 semiconductors were 8% off HSE06's."}, "notes": ["A carrier's mass is the harmonic mean over directions.", "The distance to the next band is the least at one k-point, among the states within 0.1 eV of the edge.", "Values are capped at 50 mₑ. A heavier mass is only rough, and the interpolation's noise can make it far too light.", "Coordinates of k are in the reciprocal axes of the conventional cell.", "The remaining notes are on the crystal's structure and ground state.", "r²SCAN puts Cu's and Ag's filled d levels too high, so such a compound's gap is typically 0.8 to 1.5 eV too narrow, and can close."], "caution": "Some of these results are doubtful; see the notes after them.", "values": {"electron_mass_mₑ": 0.52, "electron_masses_by_direction_mₑ": {"normal to the bc plane": 0.49, "along b": 0.51, "along c": 0.55}, "electron_density_of_states_mass_mₑ": 0.51, "effective_density_of_conduction_states_at_300_K_per_cm3": 9.2e+18, "conduction_bottom_at": "Γ", "distance_to_the_next_conduction_band_eV": 0.92, "hole_mass_mₑ": 9.6, "hole_masses_by_direction_mₑ": {"along b": 4.6, "at 29° from the normal to the bc plane": 12, "at 29° from c": "over 50"}, "hole_density_of_states_mass_mₑ": 9.4, "effective_density_of_valence_states_at_300_K_per_cm3": 7.3e+20, "valence_top_at": "zone-boundary point k = (0.5, 0, 0)", "distance_to_the_next_valence_band_eV": 0.0}, "structure": {"cell": {"a": 7.348, "b": 5.972, "c": 13.643, "beta": 118.53}, "sites": [["Ag", "4e", 0.0068, 0.1737, 0.1208], ["Ag", "4e", 0.2323, 0.0869, 0.4644], ["P", "4e", 0.242, 0.696, 0.2284], ["P", "4e", 0.435, 0.6065, 0.6115], ["O", "4e", 0.1166, 0.6379, 0.7525], ["O", "4e", 0.1339, 0.5512, 0.1267], ["O", "4e", 0.2449, 0.0323, 0.0443], ["O", "4e", 0.3617, 0.5461, 0.3376], ["O", "4e", 0.4341, 0.6829, 0.7246], ["O", "4e", 0.4777, 0.7, 0.0569]], "relaxed_in": "r²SCAN", "starting_structure": "a measured one from the Crystallography Open Database"}, "ground_state": {"method": "r²SCAN", "program": "dft", "energy_above_hull_meV_per_atom": 0, "magnetic_order": "none"}, "notes_on_the_results": {"notes": ["Holes, whose edge lies at the zone-boundary point k = (0.5, 0, 0): 4.61 mₑ along b, 12.0 at 29° from the normal to the bc plane and 81 at 29° from c, with a harmonic mean of 9.60. Their density-of-states mass, with all bands and valleys, is 9.42 mₑ. At the edge's own wavevector, the next band lies 0.11 eV lower. Among the states within 0.1 eV of the edge, that vertical distance falls to zero.", "With spin–orbit coupling the valence top is at Γ, so the holes' masses may differ from these."]}, "run_times": {"this_property": ["r²SCAN single point with band energies, 6 runs (40 atoms, 18 k-points): from 11 s (bands at 12 k-points) to 75 s (bands at 320 k-points) on 16 vCPUs (AMD EPYC), summing to 4.0 min.", "BoltzTraP2, band interpolation and Boltzmann transport (40 atoms, 12 bands, 377 irreducible k-points): 14 s on 4 vCPUs (AMD EPYC).", "Together these used 65 vCPU-minutes."]}}